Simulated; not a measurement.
{"formula": "CrNi2Pt", "space_group": "I-4m2", "property": "magnetocrystalline anisotropy and orbital moments", "method": {"name": "r²SCAN with spin–orbit coupling, in the projected form, by second variation, summed by tetrahedra", "program": "dft", "known_error": "On 20 ferromagnetic metals in our tests, given their measured structures and orders, it had the measured easy direction for 16 and the anisotropy constant within a factor of two for 10, but another order can reverse its sign. r²SCAN has no unique form for spins that can tilt. On 60 random magnets with small cells, in the DFT code but with smearing, older PAW data and coarser k-meshes, the spin–orbit part in its multicollinear form, which we trust less, differed from the projected form's by a median of 21%, and had the other sign for 6. In the projected form, second variation came within 10% of self-consistent runs for 56 of the 58 of those that had both."}, "notes": ["With so heavy an element, second variation can be a third off a self-consistent result.", "The anisotropy is for 0 K, and includes the dipolar energy. We haven't tested the orbital moments against measurements.", "An element's sites are numbered as they come in the structure.", "The remaining notes are on the crystal's structure and ground state.", "r²SCAN puts the magnetic metals Cr, Fe and Co too low in energy beside many of their compounds, so one that has been made can seem unstable, most of all where that element is among its competing phases.", "r²SCAN can give a metal moments that are too large, or that the real one lacks, and can choose the wrong order."], "values": {"anisotropy_constant_MJ_per_m3": -5.52, "anisotropy_energy_meV_per_magnetic_atom": -1.7, "easy_plane_at_right_angles_to": "c", "direction_is_clear_of_the_k_point_error": true, "spin_magnetisation_T": 0.09, "orbital_moments_μB": {"spins along c": {"Cr": 0.021, "Ni1": -0.028, "Ni2": 0.0, "Pt": 0.019}, "spins along a": {"Cr": 0.044, "Ni1": -0.013, "Ni2": 0.008, "Pt": 0.009}}}, "structure": {"cell": {"a": 3.637, "c": 7.442}, "sites": [["Cr", "2a", 0, 0, 0], ["Ni", "2b", 0, 0, 0.5], ["Ni", "2c", 0, 0.5, 0.25], ["Pt", "2d", 0, 0.5, 0.75]], "relaxed_in": "r²SCAN", "starting_structure": "a calculated one from the Alexandria database"}, "ground_state": {"method": "r²SCAN", "program": "dft", "energy_above_hull_meV_per_atom": 76, "magnetic_order": "antiferromagnetic"}, "notes_on_the_results": {"notes": ["In the calculated order, spins are parallel out to 3.64 Å, and opposed in all of the Cr–Cr pairs at 4.52 Å and in none at 5.14 Å. The real crystal's pattern can be another.", "Spin–orbit coupling is added to the collinear state by second variation. In r²SCAN the spin moments within atomic spheres are Cr 2.63 and −2.69; Ni1 0.40 and −0.06; Ni2 0.22; Pt 0.05 μB. The magnetic atoms are taken to be those of Cr.", "The spins lie in the plane at right angles to c. Along c they cost 1.70 meV per magnetic atom more, so K = −5.52 MJ/m³, to within about 0.28 from the k-points and how they are summed.", "In meV per magnetic atom, the energy along a less that along c is made of −1.49 from spin–orbit coupling in second variation with smearing, −0.13 from removing the smearing and −0.07 from the dipolar fields between the atoms (without a sample's shape). Half the change in each element's spin–orbit energy is Cr +0.05, Ni −0.15, Pt −1.45. That splits what two elements cause together equally between them, and would add up to the first part if second order were exact.", "Orbital moments are means over a site's atoms, projected on orthogonalised (Löwdin) atomic orbitals, in second variation, and positive where parallel to the atom's spin.", "The anisotropy field 2|K|/M would be 158.8 T, but no field, magnetic hardness or energy product is given as a value where μ₀M is under 0.2 T.", "The dipolar part is summed over the spin density of the run without spin–orbit coupling. It leaves out each atom's field on itself, taking an atom to be all the points that lie nearest to it.", "In its projected form, r²SCAN sees the spin density only along the direction that is being tested, so a tilt of the spins away from that direction has no exchange field.", "The moments in this calculation differ from the ground state's by up to 0.22 μB, so it may be in another electronic state, with another anisotropy.", "The finest k-mesh has 3,456 points. The directions' energies are summed on it by tetrahedra, which have no smearing but converge more slowly with the k-mesh. The density, the spin and orbital moments and the elements' shares have a Gaussian smearing of 0.1 eV. The PAW data and the cutoff, of 627 eV, are the defaults of the DFT code."]}, "run_times": {"this_property": ["r²SCAN single point (8 atoms, 432 k-points, spin-polarised): 90 s on 4 vCPUs (Intel Xeon).", "NumPy and SciPy, dipolar sum over the spin density: 4 s on 4 vCPUs (Intel Xeon).", "r²SCAN single point with force-theorem magnetic anisotropy, continued from the converged state (8 atoms, 432 k-points, 3,456-point k-mesh for the non-self-consistent bands, spin-polarised): 5.5 min on 4 vCPUs (Intel Xeon).", "Together these used 28 vCPU-minutes."]}}